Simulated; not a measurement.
{"formula": "Mo0.881Cr0.119Si2", "space_group": "P6_222", "property": "random alloy", "of": {"alloy": "Mo1-xCrxSi2", "x": 0.119}, "method": {"name": "r²SCAN on a special quasirandom cell of 126 atoms, at 0 K and without the entropy of mixing; the gap is HSE06's without spin–orbit coupling, self-consistent on one k-point, plus what a dense mesh adds in the end members, and with degenerate band edges averaged", "program": "The DFT code, and icet 4.0 for the arrangement", "known_error": "In our tests on eight compounds of Cr, Fe, Co or Ni without moments, HSE06's gap was always wider than the measured one, by 0.5 to 2.3 eV, about as much as it lay above plain r²SCAN's; in 15 alloys, mostly of tetrahedral semiconductors, its bowing was 0.2 eV off on average."}, "notes": ["In our tests two codes' mixing energies differed by up to 1.3 meV per atom, which here would be 0.04 eV in the interaction parameter.", "The distances are means over each shared site's 10 nearest atoms.", "r²SCAN puts the magnetic metals Cr, Fe and Co too low in energy beside many of their compounds, so one that has been made can seem unstable, most of all where that element is among its competing phases. In our tests, the formation energies of CoSb, Co₂P, Zr₂Co, HfCo₂, FeGe, FeSi and Cr₃Si lay about 0.1 to 0.2 eV per atom above measured ones, but those of Pt's alloys with Cr or Fe (CrPt₃, FePt, FePt₃ and Fe₃Pt) lay about as far below."], "values": {"band_gap_eV": 0.68, "band_gap_with_spin_orbit_eV": null, "gap_type": "indirect", "valence_top_at": "L", "conduction_bottom_at": "M", "least_direct_gap_eV": 1.18, "bowing_at_this_x_eV": -0.38, "end_members_gaps_in_this_structure_eV": {"MoSi2": 0.54, "CrSi2": 1.38}, "mixing_energy_meV_per_atom": 8.7, "interaction_parameter_eV_per_shared_site": 0.248, "formation_energy_eV_per_atom": -0.409, "density_g_per_cm3": 6.2, "volume_Å3_per_atom": 13.12, "volume_above_vegards_law_percent": 0.3, "mean_nearest_neighbour_distances_Å": {"Mo–Si": 2.61, "Cr–Si": 2.56}}, "structure": {"cell": {"a": 4.563, "c": 6.547}, "sites": [[{"Mo": 0.881, "Cr": 0.119}, "3c", 0.5, 0, 0], ["Si", "6i", 0.164, 0.328, 0]], "relaxed_in": "r²SCAN", "starting_structure": "one between the relaxed MoSi2 and CrSi2, both begun in the structure of MoSi2, which is a calculated one from the Materials Project"}, "ground_state": {"method": "r²SCAN", "program": "dft", "energy_above_hull_meV_per_atom": 38}, "notes_on_the_results": {"notes": ["The gap with spin–orbit coupling has no value, since an end member's gap in r²SCAN is too narrow for the coupling's change to be told. Taken as it stands, the coupling's change of 0.00 eV would give 0.68 eV.", "Among measured and predicted phases the hull is of MoSi2 (I4/mmm) and CrSi2 (I4/mmm), and lies 29 meV per atom below the end members in this structure, from which the mixing energy is taken.", "The structure is the supercell's average, in MoSi2's symmetry, and the atoms lie up to 0.07 Å from its sites. A learned potential took the relaxation's first steps, and DFT finished it.", "The formation energy is relative to antiferromagnetic bcc Cr, bcc Mo and diamond Si.", "The CrSi₂ on the hull lies 21 meV per atom below a measured form, which is in space group P6_422 (COD 1532201)."]}, "run_times": {"this_property": ["r²SCAN single point, 7 runs (9 atoms): from 5 s (100 k-points, spin-polarised) to 11 s (112 k-points) on 4 vCPUs, summing to 64 s.", "r²SCAN relaxation, 2 runs (9 atoms, 245 k-points, 5 steps): 10 to 14 s each on 4 vCPUs (AMD EPYC).", "r²SCAN relaxation (126 atoms, 2×2×2 k-mesh, 4 steps): 1.8 min on 16 vCPUs (AMD EPYC).", "r²SCAN single point with band energies, 7 runs (9 atoms): from 5 s (245 k-points, bands at 11 k-points) to 14 s (245 k-points, bands at 111 k-points) on 4 vCPUs (AMD EPYC), summing to 57 s.", "r²SCAN single point with band energies (126 atoms, 1 k-point, bands at 6 k-points): 37 s on 16 vCPUs (AMD EPYC).", "The learned potential PET-OMat, first guess at the structure, which DFT may not use (9 atoms): 7 s on 4 vCPUs (Intel Xeon).", "The learned potential PET-MAD, relaxations of the shaken end members, with the choice of their supercell (126 atoms): 31 s on 4 vCPUs (Intel Xeon).", "HSE06 single point with band energies, 4 runs (9 atoms, bands at 4 k-points): from 12 s (14 k-points) to 22 s (144 k-points) on 16 vCPUs (AMD EPYC), summing to 70 s.", "icet and the learned potential PET-MAD, search for a special quasirandom structure, and its relaxation to start DFT from (126 atoms): 28 s on 4 vCPUs (Intel Xeon).", "r²SCAN+SOC single point with band energies, 2 runs (9 atoms, 14 k-points, bands at 4 k-points): 13 to 14 s each on 4 vCPUs (AMD EPYC).", "HSE06 single point with unfolded bands (126 atoms, 1 k-point, bands at 2 k-points): 30 min on 16 vCPUs (AMD EPYC).", "Together these used 9.2 vCPU-hours.", "Its runs, timed or not, include those on its pure end members."]}}